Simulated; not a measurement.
{"what": "Modifying a surface, as before an etch: added I, on bare NiAl(110)", "coverage": "4 I atoms in the cell, which is 4.3 per nm², or 1/2 for each (1×1) cell of the unreconstructed face", "series": "The coverage changes, through 1, 4, 8 and 12 in the cell.", "method": "Plane-wave PAW DFT in our DFT code, with a smooth cutoff centred on 570 eV, a Γ-centred 3×3 mesh, a dipole correction, and Gaussian smearing of 0.2 eV, extrapolated to zero. Slabs and gases were relaxed in r²SCAN+rVV10. RPBE and rev-vdW-DF2 are single points on the r²SCAN+rVV10 structures and lattice, and of those only rev-vdW-DF2 has dispersion. The cell keeps the untreated lattice, so a modified layer can be strained. Energies have no zero-point, thermal or spin–orbit terms, and none is a barrier. Each slab's energy had a search for lower electronic states, spin-polarised ones included. Each gas is the lowest of a few shapes, in each functional's own lowest spin, which needn't be the measured ground state.", "starting_surface": "Al₃₂Ni₃₂, over 92.4 Å². The slab was cut from the bulk crystal, with 4 atomic layers. The lowest 2 are held at the bulk's places.", "search": "Basin hopping with short anneals, on the learned potentials PET-MAD-XS and PET-MAD-S (1.6), which have no spin, tried 9,163 structures, with the added atoms on the surface, in its bonds and beneath it. The lowest structures with other added elements were also tried here, first on a learned potential. The surface's own atoms could move, but none was added or lost. A structure didn't count if a molecule had come off, if two like added atoms had bonded, if one lay among the held atoms, or if it stood over 6 Å above the starting top. DFT calculated 15 of them and relaxed 3, with PET-MAD-S choosing the optimiser's steps. DFT ranked them without spin, apart from the few that had a search for lower states. The lowest in this cell needn't be the real surface's form, nor one that it can reach.", "known_errors": "This kind's check against measurements passed for structures, and missed for energies and levels. In r²SCAN+rVV10, 25 bond lengths of adatoms on metals, Si and Ge were off by a mean 1.3% (0.03 Å), and the commonest site was right in all 30 layers, though for I on Ni(100) the lowest structure was a rebuilt one, and not the measured overlayer. It overbound H, O, Cl and I on metals by a mean 12% of the bond to the free atom (0.41 eV in 14 cases, against a mark of 8%), and by 28% in the four with a halogen. On those 14, rev-vdW-DF2 erred by 12% and RPBE by 5%. They take the lowest calculated coverage, which can be below the measured one. In r²SCAN+rVV10, eight changes of a work function, ionisation energy or electron affinity were off by a mean 38% (0.51 eV, against a mark of 25%), and 11 of 12 measured signs were right. The largest error was 87% (2.6 eV), for O on diamond, where the search found a rebuilt layer that the real surface needn't have. Against nine measured enthalpies of reactions among main-group gases, the bare electronic energies were off by a mean 2% (0.16 eV) in r²SCAN+rVV10, 8% in RPBE, 5% in rev-vdW-DF2 and 2% in HSE06. Against four of tungsten's fluorides, which also lack spin–orbit coupling, r²SCAN+rVV10 overbound by a mean 7% (0.9 eV). Removal energies haven't been checked against measurements, and aren't etch rates. They can jump by several eV between coverages, with how well the hole heals. Of about 1,600 whose remaining atoms another calculation also reached, a fifth were over 10% lower with the rest in its lowest known form. RPBE's removal energies can be far below the others'. In one test each on Si, TiN and HfO₂, relaxing the slabs in RPBE at its own volume raised them by 1, 5 and 19% (up to 0.65 eV), which closed under a fifth of that difference. A second search, twice as hard and from another seed, ended over 0.05 eV a cell above or below the first in 3 of 78 plain overlayers, and in 33 of 76 rebuilt layers. Those 33 differed by a median 3% of the mean reaction energy (0.04 eV), and four by over 10%. On the same structures and one k-point, VASP differed from our DFT code by a mean 0.7% in both 173 reaction energies (0.01 eV) and 100 removal energies (0.03 eV).", "lowest_structure_in_r²SCAN+rVV10": "The added atoms lie on the surface, and break none of its back bonds.", "reaction_energies_eV (negative is downhill)": [{"reaction": "1/2 I₂(g) → I(surface)", "mean_from_the_starting_surface": {"r²SCAN+rVV10": -1.85, "RPBE": -1.09, "rev-vdW-DF2": -1.61}, "methods_on_its_sign": "they agree", "mean_from_1_to_4_in_the_cell": {"r²SCAN+rVV10": -1.86, "RPBE": -1.1, "rev-vdW-DF2": -1.62}}, {"reaction": "I(g) → I(surface)", "mean_from_the_starting_surface": {"r²SCAN+rVV10": -2.9, "RPBE": -2.09, "rev-vdW-DF2": -2.73}, "methods_on_its_sign": "they agree"}, {"reaction": "HI(g) → I(surface) + 1/2 H₂(g)", "mean_from_the_starting_surface": {"r²SCAN+rVV10": -1.8, "RPBE": -1.06, "rev-vdW-DF2": -1.6}, "methods_on_its_sign": "they agree"}], "taking_off_an_atom": {"about": "The energy to take one atom of the surface into the gas, alone or with ligands from within 5 Å. PET-MAD-S ranked up to 12 unlike atoms that have enough within that reach, mostly with only their own and the nearest others, and DFT relaxed what the easiest of those left behind. That had no further search, so each value is an upper bound on its reaction's energy in this cell. A lone atom was taken from a modified site. Bonds and moves are net changes, since a like atom can drop into the hole. Only these products were tried.", "from_this_surface": [{"leaves_as": "Ni(g)", "its_unpaired_electrons_in_r²SCAN+rVV10": 2, "energy_eV": {"r²SCAN+rVV10": 5.69, "RPBE": 4.93, "rev-vdW-DF2": 5.69}, "methods_on_the_sign": "they agree", "bonds_cut": {"Al–Ni": 6, "Ni–I": 1}, "atoms_tried": 1, "largest_move_of_the_rest_Å": 0.19}, {"leaves_as": "NiI₂(g)", "its_unpaired_electrons_in_r²SCAN+rVV10": 2, "energy_eV": {"r²SCAN+rVV10": 5.32, "RPBE": 3.61, "rev-vdW-DF2": 5.19}, "methods_on_the_sign": "they agree", "bonds_cut": {"Al–Ni": 6, "Ni–I": 3, "Al–I": 2}, "its_ligands": "It had 1 of its 2 ligands, and took 1 from other atoms.", "atoms_tried": 1, "largest_move_of_the_rest_Å": 0.13}, {"leaves_as": "AlI₃(g)", "its_unpaired_electrons_in_r²SCAN+rVV10": 0, "energy_eV": {"r²SCAN+rVV10": 5.29, "RPBE": 2.7, "rev-vdW-DF2": 4.48}, "methods_on_the_sign": "they agree", "bonds_cut": {"Al–Ni": 6, "Ni–I": 6, "Al–I": 3}, "its_ligands": "It had none of its 3 ligands, and took 3 from other atoms.", "atoms_tried": 2, "largest_move_of_the_rest_Å": 0.15}], "from_the_starting_surface": [{"leaves_as": "Ni(g)", "its_unpaired_electrons_in_r²SCAN+rVV10": 2, "energy_eV": {"r²SCAN+rVV10": 5.87, "RPBE": 5.21, "rev-vdW-DF2": 5.91}, "methods_on_the_sign": "they agree", "bonds_cut": {"Al–Ni": 6}, "atoms_tried": 1, "largest_move_of_the_rest_Å": 0.11}]}, "the_modified_layer": {"about": "All in r²SCAN+rVV10, as means over each group. For the surface's own atoms, two numbers are the values before and after the modification. Bonds are judged by distance. A back bond joins two of the starting surface's atoms, other than H and terminal groups, and counts as broken once it's 25% longer or another atom has gone into it. ICOHP (more negative for a stronger covalent bond, and not a bond energy) and the bond order ICOBI come from our DFT code's own, still provisional projection, and compare only between bonds of the same elements. Bader's charges are left out where their basins are in doubt. Löwdin's depend on the projection, and show only trends.", "added_atoms": [{"atoms": "4 I, bonded to 1 Al and 2 Ni", "height_over_those_Å": 2.21, "Bader_charge_e": -0.45, "Löwdin_charge_e": 0.01, "I–Ni": {"length_Å": 2.652, "ICOHP_eV": -0.98, "ICOBI": 0.19}, "I–Al": {"length_Å": 2.876, "ICOHP_eV": -2.62, "ICOBI": 0.43}}], "lowest_and_highest_added_atom_over_the_starting_top_Å": [2.08, 2.09], "mean_distance_to_the_nearest_like_added_atom_Å": {"I": 4.61}, "the_surface's_atoms": [{"atoms": "4 Al, bonded to 1 I of the added atoms", "rise_Å": -0.1, "Bader_charge_e": [1.51, 1.73], "change_of_Löwdin_charge_e": 0.01, "back_bonds_an_atom": {"before": 6.0, "kept": 6.0}, "kept_back_bonds": {"to": "Ni", "length_Å": [2.508, 2.472], "ICOHP_eV": [-1.42, -1.37], "ICOBI": [0.242, 0.217]}}, {"atoms": "8 Ni, bonded to 1 I of the added atoms", "rise_Å": 0.05, "Bader_charge_e": [-1.81, -1.61], "change_of_Löwdin_charge_e": -0.01, "back_bonds_an_atom": {"before": 6.0, "kept": 6.0}, "kept_back_bonds": {"to": "Al", "length_Å": [2.448, 2.461], "ICOHP_eV": [-1.56, -1.44], "ICOBI": [0.263, 0.235]}}], "broken_back_bonds_in_the_cell": 0}, "levels_eV": {"work_function_before_and_after": {"r²SCAN+rVV10": [4.87, 4.09], "RPBE": [4.62, 3.91], "rev-vdW-DF2": [4.89, 4.21]}, "its_change": {"r²SCAN+rVV10": -0.78, "RPBE": -0.71, "rev-vdW-DF2": -0.68}}, "other_structures": {"others_that_r²SCAN+rVV10_relaxed_to_within_0.01_to_0.2_eV_a_cell": 0, "some_with_other_sites_or_bonds (which needn't be the next lowest)": [{"r²SCAN+rVV10_energy_above_this_one_eV_a_cell": 0.0, "added_atoms": "3 I bonded to 2 Ni; 1 I bonded to 1 Al and 2 Ni. Broken bonds of the surface's own: 0."}, {"r²SCAN+rVV10_energy_above_this_one_eV_a_cell": 1.28, "added_atoms": "3 I bonded to 2 Ni; 1 I bonded to 1 Al. Broken bonds of the surface's own: 6. New ones: 2."}]}, "structure": {"about": "Relaxed in r²SCAN+rVV10, in Cartesian Å, and without its 32 deepest atoms.", "cell": [[11.43, 0.0, 0.0], [-5.715, 8.082, 0.0], [0.0, 0.0, 26.0]], "added": ["I 4.29 3.82 10.22", "I -1.43 3.82 10.22", "I 7.14 0.20 10.22", "I 1.43 0.20 10.22"], "others": ["Al 7.14 6.01 8.04", "Al 1.43 6.01 8.04", "Al 4.29 6.11 8.04", "Al -1.43 6.11 8.04", "Al 10.00 1.96 8.03", "Al 4.29 1.96 8.03", "Al 7.14 2.08 8.03", "Al 1.43 2.08 8.03", "Ni 2.86 4.05 7.99", "Ni 5.71 4.05 7.99", "Ni -2.85 4.05 7.99", "Ni -0.01 4.05 7.99", "Ni 2.85 8.07 7.99", "Ni 5.72 8.07 7.99", "Ni 0.01 8.07 7.99", "Ni -2.86 8.07 7.99", "Ni 2.86 2.02 6.05", "Ni 5.71 2.02 6.05", "Ni 8.57 2.02 6.05", "Ni 0.00 2.02 6.05", "Ni 0.00 6.06 6.04", "Ni -2.86 6.06 6.04", "Ni 2.86 6.06 6.04", "Ni 5.72 6.06 6.04", "Al 1.43 4.04 6.03", "Al 7.14 4.04 6.03", "Al 4.29 8.08 6.03", "Al -1.43 8.08 6.03", "Al 4.29 4.04 6.02", "Al -1.43 4.04 6.02", "Al 1.43 8.08 6.02", "Al 1.43 0.00 6.02"]}, "run_times": ["r²SCAN+rVV10 relaxation of the starting surface in our DFT code, with other functionals' single points (64 atoms): 1,199 s on 16 vCPUs (AMD EPYC).", "r²SCAN+rVV10 relaxations of a gas in our DFT code, with other functionals' single points, 7 runs (1 to 4 atoms): 29 to 3,287 s each on 8 vCPUs (AMD EPYC, Intel Xeon).", "relaxations with the treatment undone, on the learned potential PET-MAD-S (1.6): 22 s on 32 vCPUs (AMD EPYC 9755).", "r²SCAN+rVV10 relaxations of the surfaces that products leave behind, in our DFT code, with other functionals' single points, 2 runs (63 to 67 atoms): 813 to 1,354 s each on 32 vCPUs (AMD EPYC, Intel Xeon).", "basin hopping on the learned potentials PET-MAD-XS and PET-MAD-S (1.6), 2 runs (68 atoms): 454 to 569 s each on 16 vCPUs (AMD EPYC).", "r²SCAN+rVV10 relaxations of a coverage's candidates in our DFT code, with other functionals' single points (68 atoms): 1,427 s on 32 vCPUs (AMD EPYC).", "relaxations with a learned potential, and not DFT (68 atoms): 1 s on one shared H100."]}